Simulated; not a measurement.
{"property": "core-level binding energies and their shifts (XPS)", "surface": "amorphous SiO₂ with 4.1 Si–CH₃ per nm²", "species": "InMe3 (trimethylindium), after a reaction on the surface. It is split into C2H6In (bonded to the surface's O) and CH3 (bonded to the surface's Si). Within the adsorbate 1 In–C bond opened. Within the slab 1 Si–O bond opened.", "structure_from": "r²SCAN+rVV10 in our DFT code relaxed it, after a search with a learned potential. That search was for the whole adsorbate and met this product on the way, so other products may lie lower, and the barrier to it wasn't calculated. In that functional it lies at -1.66 eV from the clean slab and the free adsorbate.", "series": ["Core levels of the products of the adsorption of the compounds MMe3 on amorphous SiO₂ with 4.1 Si–CH₃ per nm², changing the central atom M", "Core levels of the products of the adsorption of InMe3 on the metals, nitrides and oxides that meet in selective deposition, changing the surface", "Core levels of the products of the adsorption of InMe3 on amorphous SiO₂, changing how the surface is ended"], "slab": "The slab was cut from a glass that the learned potential PET-MAD-S 1.6 quenched from the melt, and that r²SCAN+rVV10 relaxed to zero stress. Its lower part is held, and the cut bonds there are capped with H or OH. That potential chose which silanols to condense, and annealed the top, and r²SCAN+rVV10 then chose among several forms. CH₃ took the place of every silanol's OH, and one Si bears two. Here its cell has 54 O, 29 Si, 33 H, 9 C and In in all, on 1.45 nm², which makes 0.69 of the added species per nm². This is one patch of 1.5 nm² of one glass, whose sites differ from each other and from other patches'. It has strained small rings, and hollows about 5 Å deep. Its CH₃ are crowded, so taking one off can also release strain.", "definition": "A binding energy is the energy that takes one electron out of that atom's core shell, with the other electrons relaxed and the nuclei held, as in the main line of an X-ray photoelectron spectrum (XPS). It counts from the clean face's vacuum level, with the substrate's own lines held where they are on the clean face, as spectra are aligned in practice. A measured spectrum counts from the sample's Fermi level, and so lies several eV lower, so it's the distances between the lines here, the substrate's included, that compare with one. A shift is this line less the other, so that a positive one is a higher binding energy. Its initial-state part is the change in the depth of the shell's Kohn–Sham level without a hole, and its final-state part is the rest, which is negative where the hole is better screened. Satellites, multiplets and vibrations are left out.", "method": "Plane-wave PAW DFT in VASP 6.6.1, in r²SCAN, HSE06 and PBEsol, all on that one structure, with a cutoff of 450 eV, real-space projectors, Gaussian smearing of 0.05 eV, the Γ point, and the Coulomb kernel cut off across the vacuum. The PAW files are O, Si_GW, H, C and In_d. Each energy is the difference of two self-consistent total energies, with and without the hole (ΔSCF). The hole is spherical and has no spin, and the rest of the core is frozen. The runs have no spin. The electron leaves the slab. Our own classical correction turns the thin slab, with a hole in every cell, into a thick solid with one hole. It treats the hole as a charge in a layered dielectric (after Komsa and Pasquarello, Phys. Rev. Lett. 110, 095505, 2013), whose permittivity is the slab's own answer to a field in r²SCAN. With a hole the bands' fillings are held, with few or no empty bands, so VASP's warnings of too few bands and of their order are expected. The energy is minimised until a step gains under 3 meV, or for at most 16 steps (twice, if those still gain over 30), in PBEsol from the ground state's orbitals, and then in each other functional from the last one's. That aims at the state which grows out of the ground state, though where the hole pulls an empty level down, electrons can drift into it. Charges are Bader's, from critic2, and count the hole's own. They're only a rough guide to a shift, since a hole makes its atom's basin swell, and the border between two atoms of one element moves easily. So a species' gain of Bader electrons overstates what the hole draws from the slab, most of all where its atom is bonded to the surface. A bond here is a distance within about 0.4 Å of the sum of two covalent radii.", "scale": "The calculation gives only differences, so each functional is made to match one measured line of each element, which no shift depends on: In 3d5/2 at 443.9 eV from the Fermi level in indium (as given by the X-Ray Data Booklet), with HSE06 made to match r²SCAN on InMe3 gas instead; C 1s at 290.84 eV in CH4 gas (as given by Wang and Chong, 2025); Si 2p3/2 at 107.1 eV in SiH4 gas (our estimate from the 107.3 eV that Ozaki et al., 2016 give for Si 2p, which we take for the doublet's centre); O 1s at 539.9 eV in H2O gas (as given by Ozaki et al., 2016). ", "known_errors": "Our lab check was on OH, water and small molecules on oxides, half of them on TiO₂. r²SCAN missed 14 measured shifts between two lines of one element in one sample by 0.30 eV on average, or 11% of their mean size (HSE06 by 0.31 eV and PBEsol by 0.29 eV), and by 1.1 at most, and had the right sign in 14 of the 14 of 0.2 eV or more. It missed 4 distances between lines of unlike elements by 0.34 eV on average, or 0.16% (HSE06 by 0.26 eV and PBEsol by 0.53 eV), and by 0.5 at most. That met our own marks. It had no case like this one, with such a species on this sort of substrate, so these values' errors may be larger. The scale of In is set in a metallic crystal, and carries over to other materials less well. On such scales r²SCAN's binding energies of gases were off from measurements by -0.1 to +0.1 eV for Sn, -1.2 to -0.3 eV for Ti, -1.1 to -0.3 eV for Cr, +0.3 to +0.4 eV for Fe and +0.2 to +0.9 eV for Co (at most 0.3%), and no other element was tested. A distance between such a line and another element's has that error too, and shifts between like compounds should be surer. On the molecules by which we chose the PAW files, r²SCAN's shifts differed on average from those of all-electron PySCF, whose whole core relaxes, by 0.04 eV for In (2%; 3 molecules; 0.08 eV in the final-state part alone), 0.05 eV for C (1%; 10 molecules; 0.03 eV in the final-state part alone), 0.18 eV for Si (7%; 6 molecules; 0.11 eV in the final-state part alone) and 0.03 eV for O (2%; 8 molecules; 0.05 eV in the final-state part alone). In tests on a few insulators and semiconductors, a line moved by 0.03 eV on average and 0.16 at most with the holes twice as far apart, at the same coverage (21 holes, in PBEsol); by 0.03 eV on average and 0.10 at most with a thicker slab (9 holes, in PBEsol); by 0.01 eV on average and 0.08 at most with a finer k-mesh (15 holes, in PBEsol); by 0.03 eV on average and 0.13 at most with a cutoff of 600 eV and exact projectors (9 holes, in r²SCAN). Between our thin slabs of one compound, the distance of the substrate's own lines from each other varies by up to about 0.4 eV (0.7 in SrTiO₃). No shift of a surface species from a free molecule was checked against measurements, and such a one also has the error of the face's vacuum level. The lines are for this coverage, and include the field of the species in the other cells. In three PBEsol tests outside metals, a quarter of the coverage moved a line by 0.14 to 0.37 eV, or 14 to 27% of the species' change to the vacuum level. A line also depends on its structure: bonds 0.02 Å shorter moved one molecule's Hf 4f by 0.22 eV.", "substrate": {"about": "Its own lines are of a hole on one atom near the clean slab's middle, which is only 5 Å under its outermost atoms, moved by their initial-state shifts to the mean of that element's atoms there.", "binding_energy_eV": {"Si 2p3/2": {"r²SCAN": 108.09, "HSE06": 108.1, "PBEsol": 107.83}, "O 1s": {"r²SCAN": 537.34, "HSE06": 537.28, "PBEsol": 537.31}}, "standard_deviation_of_those_atoms'_levels_in_r²SCAN_eV": {"Si": 0.22, "O": 0.18}, "electronic_permittivity_in_the_slab's_middle_in_r²SCAN": 2.3, "change_of_the_vacuum_level_from_the_clean_face's_in_r²SCAN_eV": -0.56}, "lines": [{"line": "In 3d5/2", "atom": "In1", "which_is": "In in C2H6In, bonded to 2 C, and to O of the surface", "atoms_like_it_with_itself": 1, "bond_lengths_ang": {"C": [2.14, 2.14], "surface O": [2.04]}, "height_over_the_clean_face's_outermost_heavy_atom_ang": -0.7, "binding_energy_eV": {"r²SCAN": 450.55, "HSE06": 450.58, "PBEsol": 450.48}, "shifts": [{"from": "free InMe3's In bonded to 3 C", "eV": {"r²SCAN": 0.06, "HSE06": 0.09, "PBEsol": -0.03}, "initial-state_part_in_r²SCAN_eV": 0.8, "final-state_part_in_r²SCAN_eV": -0.74}], "in_r²SCAN": {"bader_charge_without_and_with_the_hole_e": [1.35, 1.75], "species'_gain_of_bader_electrons_with_the_hole": 0.18, "correction_for_the_hole's_images_already_included_eV": 2.26}}, {"line": "C 1s", "atom": "C2", "which_is": "C in CH3, bonded to 3 H, and to Si of the surface", "atoms_like_it_with_itself": 1, "bond_lengths_ang": {"H": [1.09, 1.09, 1.09], "surface Si": [1.84]}, "height_over_the_clean_face's_outermost_heavy_atom_ang": 0.2, "binding_energy_eV": {"r²SCAN": 289.72, "HSE06": 289.77, "PBEsol": 289.74}, "shifts": [{"from": "free InMe3's C bonded to 3 H and In", "eV": {"r²SCAN": 0.37, "HSE06": 0.38, "PBEsol": 0.27}, "initial-state_part_in_r²SCAN_eV": 0.5, "final-state_part_in_r²SCAN_eV": -0.13}], "in_r²SCAN": {"bader_charge_without_and_with_the_hole_e": [-0.73, -1.44], "species'_gain_of_bader_electrons_with_the_hole": 0.21, "correction_for_the_hole's_images_already_included_eV": 2.33}}, {"line": "C 1s", "atom": "C3", "which_is": "C in C2H6In, bonded to 3 H and In", "atoms_like_it_with_itself": 2, "bond_lengths_ang": {"H": [1.09, 1.09, 1.09], "In": [2.14]}, "height_over_the_clean_face's_outermost_heavy_atom_ang": -1.2, "binding_energy_eV": {"r²SCAN": 289.23, "HSE06": 289.27, "PBEsol": 289.28}, "shifts": [{"from": "free InMe3's C bonded to 3 H and In", "eV": {"r²SCAN": -0.12, "HSE06": -0.12, "PBEsol": -0.19}, "initial-state_part_in_r²SCAN_eV": 0.78, "final-state_part_in_r²SCAN_eV": -0.9}], "in_r²SCAN": {"bader_charge_without_and_with_the_hole_e": [-0.35, -1.2], "species'_gain_of_bader_electrons_with_the_hole": 0.11, "correction_for_the_hole's_images_already_included_eV": 2.24}}, {"line": "Si 2p3/2", "atom": "Si4", "which_is": "surface Si bonded to 3 O, and to C of the species", "atoms_like_it_with_itself": 1, "bond_lengths_ang": {"O": [1.61, 1.61, 1.62], "species C": [1.84]}, "height_over_the_clean_face's_outermost_heavy_atom_ang": -1.2, "binding_energy_eV": {"r²SCAN": 107.38, "HSE06": 107.4, "PBEsol": 107.2}, "shifts": [{"from": "the substrate's own line", "eV": {"r²SCAN": -0.71, "HSE06": -0.7, "PBEsol": -0.63}, "initial-state_part_in_r²SCAN_eV": -0.73, "final-state_part_in_r²SCAN_eV": 0.02}], "in_r²SCAN": {"bader_charge_without_and_with_the_hole_e": [3.13, 3.05], "correction_for_the_hole's_images_already_included_eV": 2.23}}, {"line": "O 1s", "atom": "O5", "which_is": "surface O bonded to Si, and to In of the species", "atoms_like_it_with_itself": 1, "bond_lengths_ang": {"Si": [1.59], "species In": [2.04]}, "height_over_the_clean_face's_outermost_heavy_atom_ang": -2.3, "binding_energy_eV": {"r²SCAN": 535.46, "HSE06": 535.4, "PBEsol": 535.52}, "shifts": [{"from": "the substrate's own line", "eV": {"r²SCAN": -1.88, "HSE06": -1.88, "PBEsol": -1.78}, "initial-state_part_in_r²SCAN_eV": -1.3, "final-state_part_in_r²SCAN_eV": -0.58}], "in_r²SCAN": {"bader_charge_without_and_with_the_hole_e": [-1.48, -0.85], "correction_for_the_hole's_images_already_included_eV": 2.18}}], "agreement_of_the_functionals": {"shifts_whose_sign_they_agree_on": 4, "shifts_whose_sign_they_disagree_on": 0, "other_shifts_within_0.1_eV_of_zero_in_one_or_more": 1, "their_mean_span": "0.10 eV, or 15% of the shifts' mean size"}, "clean_face's_top_atoms'_binding_energies_in_r²SCAN_eV": ["C bonded to 3 H and Si, 0.7 Å deep: 289.31", "Si bonded to 3 O and C, 1.6 Å deep: 107.43", "O bonded to 2 Si, 1.6 Å deep: 537.11", "Si bonded to 2 O and 2 C, 1.8 Å deep: 106.66", "Si bonded to 4 O, 2.1 Å deep: 108.08"], "structure": {"about": "In Å, with z along the outward normal. The atoms with lines are numbered, and the rest of the species and the slab's nearest atoms follow.", "cell_ang": [[12.048, 0.0, 0.0], [-0.184, 12.041, 0.0], [0.0, 0.0, 22.0]], "atoms": ["In1 0.00 0.00 0.00", "C2 -2.57 -6.59 0.96", "C3 -0.33 -2.07 -0.44", "Si4 -2.46 -7.71 -0.49", "O5 -0.63 1.15 -1.56", "H -1.34 -2.16 -0.84", "H -0.21 -2.70 0.43", "H 0.36 -2.39 -1.22", "C 0.65 1.45 1.43", "H 1.48 1.10 2.04", "H -0.20 1.69 2.08", "H 0.93 2.35 0.88", "H -3.59 -6.51 1.34", "H -1.95 -7.02 1.76", "H -2.19 -5.59 0.75", "Si -1.74 0.93 -2.67", "O -0.94 -7.72 -1.05", "O -2.83 -9.20 0.02", "O -3.42 -7.39 -1.74", "H -3.27 -3.80 0.14", "H -4.58 -4.47 1.13", "H 2.26 -2.16 0.86", "O -1.62 -0.59 -3.27", "H 3.03 1.30 -0.29", "H -3.12 -12.80 0.24", "O -3.05 -10.92 -2.05", "O -1.60 1.98 -3.92", "H -2.33 -11.54 1.21", "H 4.13 1.20 1.10", "C -4.34 -3.75 0.35", "O -1.48 -3.17 -3.52", "O 2.62 -4.24 -0.87", "Si -3.60 -10.48 -0.59", "Si 0.17 -6.92 -1.87", "Si -4.02 -6.28 -2.74", "H 4.02 2.68 0.16", "C 4.01 1.60 0.09", "H 3.43 -0.91 0.39", "O 1.01 1.92 -4.32"]}, "run_times": ["the ground state of a slab in VASP, in PBEsol and then r²SCAN and then HSE06, with its answer to a field (126 atoms): 634 s on 16 vCPUs (Intel Xeon).", "a core hole of a slab in VASP, in PBEsol and then r²SCAN and then HSE06, 5 runs (126 atoms): 409 to 837 s each on 16 vCPUs (AMD EPYC, Intel Xeon)."]}